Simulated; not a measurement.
{"material": "HfO2 with Sc on 12.5% of the cation sites and Ta on 12.5% of the cation sites, stress-free", "series": ["Fluorite oxides with 4 Sc on cation sites and 4 Ta on cation sites, in a cell of 32 formula units, stress-free: the host changes", "HfO2 with 4 X on cation sites and 4 Ta on cation sites, in a cell of 32 formula units, stress-free: the element X changes", "HfO2 with n Sc on cation sites and n Ta on cation sites, in a cell of 32 formula units, stress-free: the number n changes"], "method": "Plane-wave PAW DFT in our DFT code, with static nuclei, in a neutral periodic cell of 32 formula units, Hf24Sc4Ta4O64. Structures were searched with the learned potential PET-MAD, which also proposed the steps, and relaxed on r²SCAN+rVV10's forces at the k-point (¼, ¼, ¼). Values in r²SCAN, PBEsol and LDA are each relaxed again in that functional, on its own lattice, and HSE06's are single points on the r²SCAN+rVV10 structures. Energies, gaps and charges are taken on four k-points that include Γ, after a search for lower electronic states, which also tries spin in the main method, and in the others if the gap is narrow. A gap is between the last filled and the first empty level there, a defect's included. The smooth cutoff is centred at 570 eV, or 510 eV in HSE06. The cell's edges are free and its angles held. The polar phase's long axis is a, its polar and spacer layers alternate along b, and its polar axis is c. Space groups are those of the pure oxides. The starting state was tested for a plateau by relaxing its atoms further, towards 0.001 eV/Å, and then its cell if they moved, and any fall of over 0.5 meV per formula unit was kept. The reversed states and any minimum on a route weren't tested so. The cations are in one fixed quasi-random arrangement. Coordinations are Hoppe's effective ones, with their weighted bond lengths. The dopants' and vacancies' sites aren't searched again in the reversed state, so it can differ in energy. Uniform reversal is a climbing elastic band on which the rows of anions along c are held in step, as is the ions' net shift along a and b. The atoms are otherwise free. A barrier is its top over the starting state. That top wasn't tested for a second unstable direction, so a lower way may lie beside it. The polarisation is half the charge that a reversal moves along c, by Berry phases. Those phases, and the images' and the reversed state's energies, are at (¼, ¼, ¼). The steepest slope is the field along c at which the band's own path would run downhill throughout. Nothing is relaxed in a field, so it only estimates the intrinsic coercive field. Real films switch by nuclei and moving walls, at lower fields. The free path holds no atoms, and its barrier depends on the cell's size. It was searched with PET-MAD, on which its way between the saddles rests. The other methods have only the saddle that is highest in the main one.", "known_errors": ["The checks against measurements give mean differences, for r²SCAN+rVV10 unless another method is named. Our marks were set beforehand. A value's is in brackets, and changes between compositions or stresses have to be within 50% of their size, with 80% going the right way.", "The polarisation by the tetragonal route, against spontaneous ones inferred from Y-doped HfO2 films: 12% off on 3 values (mark 20%). This met our marks.", "That polarisation, against √3 times the remanent one of (111) HfO2 films with Ce, Y or Zr: 2.1 times as large on 5 values (mark 20%); the changes are 46% off; 2 of 2 go the right way. This missed our marks. A remanent value counts only the part of a film that is polar and switches.", "The steepest slope of a uniform reversal's energy against its polarisation, on the route where it's least, against the coercive fields along c of (111) HfO2 films with Ce, Y or Zr: 7.7 times as large on 5 values (mark 50%). This missed our marks. Films switch by nuclei and moving walls.", "Barriers have no measured values. Other dopants weren't checked, nor the effects of vacancies or strain.", "VASP's r²SCAN+rVV10 differs by 4% on 22 barriers (of 74 meV per formula unit on average).", "In undoped crystals, on 24 barriers (of 106 meV per formula unit on average), the differences from the RPA are 5% for r²SCAN+rVV10, 7% for r²SCAN, 5% for PBEsol, 9% for LDA and 12% for HSE06.", "The free path is searched twice, the second time harder, and the lower sound one is kept. ", "Our DFT code warns that the Berry phases' mesh is coarse, but 2×2×4 k-points changed 15 polarisations by 0.3% at most.", "Another quasi-random arrangement of the dopants changed 48 uniform barriers by 11% on average, and 37 meV per formula unit at most."], "starting_state": {"r²SCAN+rVV10": {"a_b_c_A": [5.214, 4.993, 5.026], "volume_per_cation_site_A3": 32.71, "by_element": {"Sc": {"coordination": 6.6, "bond_A": 2.151, "bader_charge_e": 2.13}, "Hf": {"coordination": 6.8, "bond_A": 2.128, "bader_charge_e": 2.73}, "Ta": {"coordination": 6.6, "bond_A": 2.042, "bader_charge_e": 3.04}, "O": {"coordination": 3.4, "bond_A": 2.116, "bader_charge_e": -1.35}}, "mean_anion_shifts_from_fluorite_A": {"tetragonal_along_a": 0.354, "polar_along_c": 0.285, "antipolar_along_c": 0.288}}, "gap_eV": {"r²SCAN+rVV10": 4.1, "HSE06": 5.23}}, "uniform_reversal": {"by the tetragonal structure": {"motion": "The threefold oxygens go back through their fluorite sites, and the same layers end polar.", "barrier_meV_per_formula_unit": {"r²SCAN+rVV10": 83.6, "r²SCAN": 79.3, "PBEsol": 78.3, "LDA": 81.7, "HSE06": 75.4}, "polarisation_uC_per_cm2": {"r²SCAN+rVV10": 54.8, "r²SCAN": 52.5, "PBEsol": 55.1, "LDA": 57.8}, "steepest_slope_as_a_field_there_and_back_MV_per_cm": {"r²SCAN+rVV10": [18.0, 19.5], "r²SCAN": [16.4, 17.8], "PBEsol": [17.3, 18.0], "LDA": [19.6, 20.2]}, "reversed_state's_energy_meV_per_formula_unit": {"r²SCAN+rVV10": -0.6, "r²SCAN": -0.4, "PBEsol": -0.4, "LDA": -0.5}, "r²SCAN+rVV10": {"tetragonal_minimum": "a distorted one, in which only 54% of the Hf and Zr that could have eight bonds keep them", "anions'_mean_travel_against_the_cations_A": 0.571, "effective_charge_of_an_anion_over_that_travel_e": -1.96, "images": {"charge_switched_uC_per_cm2": [0.0, 7.3, 15.3, 24.8, 35.2, 42.6, 49.4, 60.3, 74.1, 83.9, 93.2, 101.5, 109.7], "energy_meV_per_formula_unit": [0.0, 11.8, 39.8, 67.5, 77.1, 72.6, 67.3, 74.5, 83.6, 74.1, 44.9, 13.4, -0.6], "largest_force_left_eV_per_A": 0.04}}, "top": {"r²SCAN+rVV10": {"a_b_c_A": [5.201, 5.036, 5.036], "volume_per_cation_site_A3": 32.97, "by_element": {"Sc": {"coordination": 6.0, "bond_A": 2.125, "bader_charge_e": 2.13}, "Hf": {"coordination": 6.4, "bond_A": 2.123, "bader_charge_e": 2.74}, "Ta": {"coordination": 5.6, "bond_A": 1.998, "bader_charge_e": 3.03}, "O": {"coordination": 3.1, "bond_A": 2.105, "bader_charge_e": -1.35}}, "mean_anion_shifts_from_fluorite_A": {"tetragonal_along_a": 0.311, "polar_along_c": -0.096, "antipolar_along_c": -0.088}}, "gap_eV": {"r²SCAN+rVV10": 4.3, "HSE06": 5.46}}}, "with the layers changing roles": {"motion": "The spacer layers turn polar as the polar ones turn into spacers. Halfway is the Pbcn structure, or the tetragonal one where the antipolar shift vanishes.", "barrier_meV_per_formula_unit": {"r²SCAN+rVV10": 74.2, "PBEsol": 73.4, "HSE06": 34.4}, "HSE06_along_the_band": {"about": "The r²SCAN+rVV10 top is image 9, where the start is 0. HSE06 was run on each inner image whose r²SCAN+rVV10 energy over the start is positive and exceeds 80% of HSE06's at that top, and its highest counts as its top. Its own path wasn't relaxed.", "energy_by_image_meV_per_formula_unit": {"2": 28.6, "3": 28.2, "4": 8.8, "5": -15.4, "6": -32.6, "7": -12.6, "8": 14.7, "9": 34.4, "10": 33.5}}, "polarisation_uC_per_cm2": {"r²SCAN+rVV10": 54.7, "r²SCAN": 52.4, "PBEsol": 55.0, "LDA": 57.7}, "steepest_slope_as_a_field_there_and_back_MV_per_cm": {"r²SCAN+rVV10": [16.6, 14.7], "r²SCAN": [22.5, 19.4], "PBEsol": [17.2, 15.0], "LDA": [18.4]}, "reversed_state's_energy_meV_per_formula_unit": {"r²SCAN+rVV10": 1.9, "r²SCAN": 2.2, "PBEsol": 2.1, "LDA": 1.9}, "antipolar_shift_near_halfway_A": {"r²SCAN+rVV10": 0.4, "r²SCAN": 0.41, "PBEsol": 0.4, "LDA": 0.4}, "r²SCAN+rVV10": {"anions'_mean_travel_against_the_cations_A": 0.572, "effective_charge_of_an_anion_over_that_travel_e": -1.95, "images": {"charge_switched_uC_per_cm2": [0.0, 10.7, 23.8, 35.8, 43.9, 49.5, 53.9, 64.1, 71.7, 84.6, 98.3, 109.4], "energy_meV_per_formula_unit": [0.0, 16.0, 53.3, 69.1, 62.5, 47.7, 37.9, 49.5, 66.6, 74.2, 56.7, 18.1, 1.9], "largest_force_left_eV_per_A": 0.04}}, "top": {"r²SCAN+rVV10": {"a_b_c_A": [5.465, 4.975, 5.09], "volume_per_cation_site_A3": 34.6, "by_element": {"Sc": {"coordination": 5.9, "bond_A": 2.12, "bader_charge_e": 2.14}, "Hf": {"coordination": 5.8, "bond_A": 2.085, "bader_charge_e": 2.73}, "Ta": {"coordination": 5.6, "bond_A": 1.988, "bader_charge_e": 3.05}, "O": {"coordination": 2.9, "bond_A": 2.074, "bader_charge_e": -1.35}}, "mean_anion_shifts_from_fluorite_A": {"tetragonal_along_a": 0.472, "polar_along_c": -0.104, "antipolar_along_c": 0.307}}, "gap_eV": {"r²SCAN+rVV10": 4.47, "HSE06": 5.62}}}, "across the cation planes": {"motion": "The threefold oxygens go on through a plane of cations, by the Pbcm structure. That moves charge the opposite way to the other two routes.", "barrier_meV_per_formula_unit": {"r²SCAN+rVV10": 156.4, "r²SCAN": 167.9, "PBEsol": 156.0, "LDA": 153.9, "HSE06": 183.7}, "polarisation_uC_per_cm2": {"r²SCAN+rVV10": 68.3, "r²SCAN": 69.9, "PBEsol": 68.1, "LDA": 67.6}, "steepest_slope_as_a_field_there_and_back_MV_per_cm": {"r²SCAN+rVV10": [18.5, 17.7], "r²SCAN": [19.6, 18.5], "PBEsol": [18.1], "LDA": [19.5, 18.4]}, "reversed_state's_energy_meV_per_formula_unit": {"r²SCAN+rVV10": 0.8, "r²SCAN": 1.0, "PBEsol": 0.8, "LDA": 0.6}, "r²SCAN+rVV10": {"anions'_mean_travel_against_the_cations_A": 0.686, "effective_charge_of_an_anion_over_that_travel_e": -2.03, "images": {"charge_switched_uC_per_cm2": [0.0, 19.3, 33.0, 49.3, 68.5, 86.2, 102.7, 116.8, 128.1, 136.5], "energy_meV_per_formula_unit": [0.0, 10.4, 44.3, 95.1, 138.8, 156.2, 139.8, 95.8, 45.7, 11.5, 0.8], "largest_force_left_eV_per_A": 0.04}}, "top": {"r²SCAN+rVV10": {"a_b_c_A": [5.234, 4.94, 4.954], "volume_per_cation_site_A3": 32.03, "by_element": {"Sc": {"coordination": 5.8, "bond_A": 2.115, "bader_charge_e": 2.12}, "Hf": {"coordination": 6.3, "bond_A": 2.118, "bader_charge_e": 2.72}, "Ta": {"coordination": 6.0, "bond_A": 2.013, "bader_charge_e": 3.02}, "O": {"coordination": 3.1, "bond_A": 2.089, "bader_charge_e": -1.34}}, "mean_anion_shifts_from_fluorite_A": {"tetragonal_along_a": 0.364, "polar_along_c": 0.618, "antipolar_along_c": 0.619}}, "gap_eV": {"r²SCAN+rVV10": 4.03, "HSE06": 5.08}}}}, "easiest_uniform_route": {"r²SCAN+rVV10": "with the layers changing roles", "PBEsol": "with the layers changing roles", "LDA": "by the tetragonal structure", "HSE06": "with the layers changing roles"}, "lowest_free_path_found": {"search": "PET-MAD relaxed 14 paths, towards 3 reversed states. The one that was kept, by its r²SCAN+rVV10 top, began as the route across the cation planes, taken by single rows of oxygen. It has 4 high summits in PET-MAD, of which r²SCAN+rVV10 refined 1.", "barrier_meV_per_formula_unit": {"r²SCAN+rVV10": 54.3, "PBEsol": 53.4, "LDA": 53.6}, "PET-MAD": {"deepest_well_on_the_way_under_both_polar_states_meV_per_formula_unit": 13}, "r²SCAN+rVV10": {"barrier_eV_per_cell": 1.74, "barrier_over_the_lowest_uniform_one": 0.73, "rows_of_oxygen_at_the_top": {"under a fifth of the way": 0, "on their way": 2, "over four fifths of the way": 6}}, "top": {"r²SCAN+rVV10": {"a_b_c_A": [5.205, 4.968, 5.028], "volume_per_cation_site_A3": 32.51, "by_element": {"Sc": {"coordination": 6.6, "bond_A": 2.155, "bader_charge_e": 2.13}, "Hf": {"coordination": 6.7, "bond_A": 2.126, "bader_charge_e": 2.73}, "Ta": {"coordination": 6.4, "bond_A": 2.034, "bader_charge_e": 3.03}, "O": {"coordination": 3.3, "bond_A": 2.111, "bader_charge_e": -1.34}}, "mean_anion_shifts_from_fluorite_A": {"tetragonal_along_a": 0.313, "polar_along_c": 0.841, "antipolar_along_c": 0.836}}, "gap_eV": {"r²SCAN+rVV10": 4.1, "HSE06": 5.24}}}, "changes": {"from": "HfO2, stress-free", "the barrier to uniform reversal by the tetragonal structure, in meV per formula unit": {"r²SCAN+rVV10": -2.0, "r²SCAN": -5.3, "PBEsol": -1.5, "LDA": 2.8, "HSE06": -4.8, "methods_agree_on_the_sign": "no"}, "the barrier to uniform reversal with the layers changing roles, in meV per formula unit": {"HSE06": -17.6, "methods_agree_on_the_sign": "yes"}, "the barrier to uniform reversal across the cation planes, in meV per formula unit": {"r²SCAN+rVV10": -11.3, "r²SCAN": -14.1, "PBEsol": -14.5, "LDA": -12.3, "HSE06": -16.4, "methods_agree_on_the_sign": "yes"}, "the barrier on the lowest free path found, in meV per formula unit": {"r²SCAN+rVV10": -6.6, "PBEsol": -6.6, "LDA": -6.1, "methods_agree_on_the_sign": "yes"}, "the polarisation that reverses by the tetragonal structure, in μC/cm²": {"r²SCAN+rVV10": 0.9, "r²SCAN": 0.3, "PBEsol": 0.7, "LDA": 0.9, "methods_agree_on_the_sign": "too close to tell"}, "the polarisation that reverses across the cation planes, in μC/cm²": {"r²SCAN+rVV10": 0.1, "r²SCAN": 0.6, "PBEsol": 0.4, "LDA": 0.2, "methods_agree_on_the_sign": "too close to tell"}}, "r²SCAN+rVV10_structure_at_the_top_with_the_layers_changing_roles": {"cell_A": [[10.93, 0.0, 0.0], [0.0, 9.949, 0.0], [0.0, 0.0, 10.18]], "fractional_positions": {"Sc": "0.0180 0.9930 0.0287; 0.4741 0.2528 0.2772; 0.5252 0.4915 0.5263; 0.7721 0.7614 0.0291", "Hf": "0.0252 0.9988 0.5247; 0.9751 0.2496 0.2734; 0.9803 0.2516 0.7790; 0.0215 0.4965 0.0240; 0.0256 0.4973 0.5265; 0.9807 0.7528 0.2671; 0.9739 0.7596 0.7825; 0.2288 0.9990 0.2736; 0.2201 0.9955 0.7790; 0.2730 0.2490 0.0255; 0.2811 0.2538 0.5254; 0.2282 0.4961 0.7771; 0.2660 0.7601 0.0306; 0.2775 0.7517 0.5251; 0.5177 0.9948 0.0290; 0.5285 0.0006 0.5199; 0.4778 0.2530 0.7754; 0.5215 0.4991 0.0257; 0.4834 0.7520 0.2721; 0.7276 0.9991 0.2722; 0.7268 0.9891 0.7864; 0.7716 0.2533 0.0239; 0.7732 0.2516 0.5288; 0.7797 0.7490 0.5223", "Ta": "0.2270 0.4946 0.2754; 0.4727 0.7557 0.7762; 0.7184 0.4989 0.2709; 0.7275 0.4990 0.7702", "O": "0.1724 0.1071 0.1127; 0.0750 0.1046 0.3576; 0.1787 0.1042 0.6103; 0.0714 0.1036 0.8617; 0.0894 0.3792 0.1760; 0.1683 0.3784 0.4159; 0.0937 0.3722 0.6685; 0.1575 0.3721 0.9204; 0.1809 0.6001 0.1163; 0.0781 0.6029 0.3578; 0.1820 0.6029 0.6098; 0.0723 0.6047 0.8612; 0.1067 0.8608 0.1685; 0.1673 0.8782 0.4254; 0.0847 0.8761 0.6724; 0.1465 0.8651 0.9171; 0.4242 0.1491 0.1071; 0.3283 0.1379 0.3659; 0.4296 0.1430 0.6126; 0.3216 0.1452 0.8596; 0.3346 0.3854 0.1713; 0.4119 0.3753 0.4223; 0.3445 0.3767 0.6731; 0.4093 0.3785 0.9206; 0.4269 0.6510 0.1053; 0.3222 0.6372 0.3521; 0.4326 0.6498 0.6193; 0.3222 0.6501 0.8613; 0.3517 0.8857 0.1651; 0.4171 0.8659 0.4231; 0.3353 0.8696 0.6757; 0.4005 0.8783 0.9134; 0.6750 0.1031 0.1058; 0.5796 0.1076 0.3610; 0.6808 0.0974 0.6129; 0.5730 0.1057 0.8648; 0.5907 0.3775 0.1695; 0.6714 0.3812 0.4162; 0.6007 0.3677 0.6716; 0.6636 0.3890 0.9176; 0.6739 0.6071 0.1176; 0.5773 0.6043 0.3595; 0.6822 0.6040 0.6182; 0.5666 0.6080 0.8508; 0.5965 0.8729 0.1700; 0.6659 0.8719 0.4199; 0.5798 0.8708 0.6747; 0.6430 0.8629 0.9171; 0.9206 0.1519 0.1078; 0.8264 0.1417 0.3648; 0.9279 0.1486 0.6116; 0.8178 0.1524 0.8552; 0.8348 0.3859 0.1733; 0.9189 0.3681 0.4250; 0.8409 0.3878 0.6714; 0.9089 0.3764 0.9204; 0.9284 0.6475 0.1053; 0.8244 0.6292 0.3559; 0.9322 0.6460 0.6125; 0.8169 0.6352 0.8572; 0.8504 0.8813 0.1749; 0.9184 0.8640 0.4250; 0.8339 0.8709 0.6702; 0.8909 0.8863 0.9142"}}, "run_times": ["tighter r²SCAN+rVV10 relaxations of the phases in our DFT code, 15 runs (96 atoms): 77 to 207 s each on 8 vCPUs (AMD EPYC, Intel Xeon).", "one route's r²SCAN+rVV10 relaxations and elastic bands in our DFT code, with starts and steps from PET-MAD, 4 runs (96 atoms): 774 to 1,263 s each on 8 vCPUs (AMD EPYC).", "a search for paths with PET-MAD, and its r²SCAN+rVV10 saddles in our DFT code, 2 runs (96 atoms): 1,115 to 2,264 s each on 16 vCPUs (AMD EPYC).", "r²SCAN+rVV10 single points in our DFT code, with a search for lower electronic states and Bader charges (96 atoms): 851 s on 16 vCPUs (AMD EPYC).", "the phases, bands and saddle relaxed again in r²SCAN, in our DFT code, with steps from PET-MAD (96 atoms): 2,049 s on 8 vCPUs (AMD EPYC).", "tighter r²SCAN relaxations of the phases in our DFT code (96 atoms): 456 s on 8 vCPUs (AMD EPYC).", "r²SCAN single points in our DFT code, with a search for lower electronic states (96 atoms): 562 s on 16 vCPUs (AMD EPYC).", "the phases, bands and saddle relaxed again in PBEsol, in our DFT code, with steps from PET-MAD (96 atoms): 1,322 s on 8 vCPUs (AMD EPYC).", "tighter PBEsol relaxations of the phases in our DFT code (96 atoms): 382 s on 8 vCPUs (AMD EPYC).", "PBEsol single points in our DFT code, with a search for lower electronic states (96 atoms): 92 s on 16 vCPUs (AMD EPYC).", "the phases, bands and saddle relaxed again in LDA, in our DFT code, with steps from PET-MAD (96 atoms): 1,933 s on 8 vCPUs (AMD EPYC).", "tighter LDA relaxations of the phases in our DFT code (96 atoms): 314 s on 8 vCPUs (AMD EPYC).", "LDA single points in our DFT code, with a search for lower electronic states (96 atoms): 138 s on 16 vCPUs (AMD EPYC).", "HSE06 single points in our DFT code, with a search for lower electronic states (96 atoms): 96 s on one H200.", "r²SCAN+rVV10 single points in our DFT code, with a search for lower electronic states and Berry phases (96 atoms): 1,544 s on 16 vCPUs (AMD EPYC).", "r²SCAN single points in our DFT code, with a search for lower electronic states and Berry phases (96 atoms): 1,580 s on 16 vCPUs (AMD EPYC).", "PBEsol single points in our DFT code, with a search for lower electronic states and Berry phases (96 atoms): 381 s on 16 vCPUs (Intel Xeon).", "LDA single points in our DFT code, with a search for lower electronic states and Berry phases (96 atoms): 340 s on 16 vCPUs (AMD EPYC).", "r²SCAN+rVV10 single points in our DFT code, with a search for lower electronic states, 2 runs (96 atoms): 146 to 185 s each on 16 vCPUs (AMD EPYC).", "HSE06 single points in our DFT code, with a search for lower electronic states (96 atoms): 97 s on one H100."]}